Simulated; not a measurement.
{"formula": "CsF4", "space_group": "P2_1/c", "property": "spin–orbit splittings at the band edges", "method": {"name": "r²SCAN with spin–orbit coupling", "program": "dft", "known_error": "In our tests on 11 semiconductors with no atom heavier than tellurium, r²SCAN's split-off energies were typically 5% under the measured ones (in Carrier and Wei, arXiv:cond-mat/0403409), while its gaps are usually too narrow, and its spin splittings have had only one test against measurement (Sakano et al., arXiv:1205.3005)."}, "notes": ["The bands, and so the gap, were made self-consistent with spin–orbit coupling, with no atom moved.", "The crystal has an inversion, which with time reversal keeps every level twofold, so no band's spins are split.", "Coordinates of k are in the reciprocal axes of the conventional cell.", "The remaining notes are on the crystal's structure and ground state.", "DFT overbinds the F₃⁻ ion. In our test of the free ion, F⁻ and F₂ bind by 1.03 eV in CCSD(T), but by 1.76 in r²SCAN and 1.24 in HSE06. So a crystal that holds it can seem more stable than it is, by about that difference for each ion. In our tests on three salts of Br₃⁻ and I₃⁻, which are measured from the solid halogens, r²SCAN and HSE06 differed by under 0.1 eV, against 0.6 to 0.7 for those of F₃⁻.", "The gap of a halide in r²SCAN is typically 25 to 35% too narrow, by our tests."], "caution": "The crystal's structure or ground state is in some doubt; see the notes after the results.", "values": {"r²SCAN_gap_without_the_coupling_eV": 2.67, "r²SCAN_gap_with_the_coupling_eV": 2.67, "valence_top_at": "near k = (0.5, 0.17, 0)", "conduction_bottom_at": "near k = (0.46, 0.46, 0.04)", "valence_spin_splitting_meV": 0, "valence_spin_splitting_coefficient_α_eV_Å": 0, "conduction_spin_splitting_meV": 0, "conduction_spin_splitting_coefficient_α_eV_Å": 0}, "structure": {"cell": {"a": 8.194, "b": 5.886, "c": 9.098, "beta": 111.79}, "sites": [["Cs", "4e", 0.2565, 0.1497, 0.2821], ["F", "4e", 0.04, 0.6087, -0.009], ["F", "4e", 0.1359, 0.5552, 0.4389], ["F", "4e", 0.32, 0.6553, 0.4092], ["F", "4e", 0.502, 0.2471, 0.6231]], "relaxed_in": "r²SCAN", "starting_structure": "a calculated one from the Open Quantum Materials Database"}, "ground_state": {"method": "r²SCAN", "program": "dft", "energy_above_hull_meV_per_atom": 18, "magnetic_order": "none"}, "notes_on_the_results": {"notes": ["Without the coupling, neither edge is a threefold level that lies clear of the other bands, so no split-off energy is given.", "The remaining notes are on the crystal's structure and ground state.", "The crystal's relaxation moved far from the starting structure."]}, "run_times": {"this_property": ["r²SCAN+SOC single point with band energies (20 atoms, 24 k-points, with a search for the band edges over many further k-points): 30 s on 16 vCPUs (Intel Xeon)."]}}